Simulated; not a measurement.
{"material": "amorphous Ge₄₃Se₃₆Te₂₁", "family": "infrared chalcogenide glasses", "design": {"base": "Ge", "second": "Se", "second_percent": 36, "third": "Te", "third_percent": 21, "fourth": null, "fourth_percent": 0}, "nominal_atomic_percent": {"Ge": 43.0, "Se": 36.0, "Te": 21.0}, "method": "One cell of this glass, which learned potentials quenched from the melt and DFT then relaxed. One cell's values scatter about the glass's. The melts were cooled under a load, which was chosen to bring six trial glasses near their measured densities. So fast a quench leaves more disorder than a real glass has, and the composition may really crystallise or unmix. VASP then calculated the cells in r²SCAN+rVV10 at one k-point, without spin. A cell counts as relaxed if no force is over 0.15 eV/Å. A learned potential proposes how the ions follow a strain or a field, and directions in which it slides are pinned. That can leave one cell's modulus a fifth too high. The moduli are Voigt's averages, an upper bound. Neighbours are counted within 0.4 Å of the sum of their covalent radii but not across four-membered rings, and their means are over the atoms. The mean bond length averages each kind of bond's median. The formation energy is from the elements' crystals and molecules, whose runs had their own cutoff and k-meshes, with no correction. The electrons' responses are plain r²SCAN's. The spectrum is of independent electrons on a finer mesh, with the empty bands raised by HSE06's shift. Tauc's line is fitted where α is 100,000 to 400,000 per cm. The index is at 1550 nm, from that spectrum alone. The index leaves out the defects' absorption, below the Tauc gap or under 0.25 eV in r²SCAN. A nearly gapless cell's index can be a fifth from the others'.", "check_against_measurements": {"summary": "Against measurements on chalcogenide films and glasses, this method's mean error, and its root-mean-square error in a change, were: density 3% low and 4% (32 cases, and 1 with no value); Young's modulus 14% low and 20% (32 cases); index 7% high and 11% (18 cases); dielectric constant κ 4% high and 24% (8 cases, and 2 with no value); Tauc gap 22% low and 29% (27 cases). Over amorphous materials of all sorts, they were 1% high and 2% for 50 bond lengths, and 1% high and 13% for 53 coordination numbers. Between like materials the Tauc gap did no better than predicting no change. There were too few cases to judge dielectric constant κ. No formation energy or thermal conductivity was compared.", "properties": {"density": {"bar": "met", "least_change_taken_as_resolved": "10%"}, "Young's modulus": {"bar": "missed, with an error in a change of 20%, against a bar of 13% and 44% for predicting no change", "least_change_taken_as_resolved": "22%"}, "refractive index": {"bar": "missed, with an error in a change of 11%, against a bar of 3.5% and 22% for predicting no change", "least_change_taken_as_resolved": "13%"}, "mean bond length": {"bar": "missed, with an error in a change of 2.7% among films, against a bar of 2% and 22% for predicting no change", "least_change_taken_as_resolved": "4%"}, "mean coordination number": {"bar": "missed, with an error in a change of 13% (15% among films), against a bar of 10% and 69% for predicting no change", "least_change_taken_as_resolved": "17%"}}, "failed": {"Tauc gap, between like materials": "an error in a change of 29%, against a bar of 9% and 24% for predicting no change"}}, "atoms_in_the_cell": {"Ge": 43, "Se": 36, "Te": 21}, "density_g_per_cm3": 4.918, "youngs_modulus_gpa": 25.396, "mean_coordination": 2.82, "mean_bond_length_angstrom": 2.519, "formation_energy_ev_per_atom": -0.082, "bulk_modulus_gpa": 19.648, "shear_modulus_gpa": 9.885, "failures": [], "structure_from_the_learned_potential": {"cubic_cell_side_angstrom": 14.257, "positions_angstrom": {"Ge": [[2.233, 4.579, 4.916], [8.792, 8.116, 11.8], [13.098, 0.326, 9.342], [4.535, 12.999, 6.416], [2.814, 10.718, 0.925], [12.714, 0.263, 6.076], [4.15, 3.013, 5.145], [1.102, 8.746, 13.434], [11.921, 7.755, 12.98], [3.481, 4.757, 11.261], [2.236, 3.879, 0.604], [6.067, 9.34, 9.61], [1.168, 1.167, 12.214], [12.227, 7.048, 5.293], [1.135, 2.686, 9.128], [7.443, 4.606, 12.296], [13.111, 10.337, 6.371], [5.801, 3.216, 13.62], [6.889, 5.35, 9.923], [7.515, 11.898, 12.765], [10.447, 7.113, 1.901], [9.059, 0.848, 12.231], [13.657, 8.98, 10.014], [3.328, 7.547, 3.031], [6.524, 3.994, 7.729], [0.313, 13.8, 1.921], [8.84, 2.89, 4.923], [10.943, 1.094, 1.082], [5.349, 12.519, 9.927], [2.163, 12.3, 8.758], [9.93, 2.096, 8.239], [12.116, 2.826, 5.371], [5.884, 4.613, 4.182], [2.015, 0.047, 0.118], [0.913, 6.257, 8.309], [2.234, 8.275, 7.418], [12.87, 2.496, 1.925], [9.595, 10.678, 4.63], [9.869, 4.509, 12.975], [7.77, 9.273, 3.608], [6.275, 9.597, 1.529], [12.922, 12.299, 4.806], [6.644, 11.602, 6.52]], "Se": [[3.376, 5.519, 13.536], [13.865, 10.942, 8.605], [7.34, 11.538, 8.872], [0.432, 10.479, 0.658], [8.481, 12.638, 5.477], [13.946, 6.877, 13.85], [10.511, 4.857, 1.007], [4.232, 3.299, 7.507], [1.195, 4.962, 10.467], [11.27, 11.579, 3.221], [6.022, 13.609, 11.896], [0.714, 12.113, 3.59], [4.693, 6.383, 9.998], [7.0, 5.644, 6.057], [6.66, 9.759, 12.06], [0.258, 1.473, 3.299], [5.334, 6.177, 2.471], [4.458, 14.209, 8.507], [3.556, 12.555, 13.883], [10.354, 8.784, 0.199], [7.26, 6.767, 13.203], [12.078, 9.698, 11.613], [11.006, 6.076, 11.566], [3.759, 10.859, 10.285], [12.456, 4.278, 3.434], [12.939, 7.042, 8.844], [7.662, 1.9, 6.815], [7.511, 3.335, 3.04], [12.432, 7.816, 2.984], [8.726, 7.069, 3.518], [2.788, 11.403, 6.545], [0.476, 0.072, 7.585], [12.517, 13.456, 0.763], [3.393, 8.659, 14.088], [12.955, 2.699, 9.513], [1.506, 8.78, 11.053]], "Te": [[13.545, 13.551, 11.674], [4.199, 10.536, 3.146], [7.54, 1.269, 0.022], [11.246, 2.237, 12.623], [14.211, 3.159, 13.801], [0.317, 4.142, 6.716], [3.614, 6.722, 5.705], [10.351, 0.975, 4.095], [8.027, 1.801, 10.098], [1.332, 5.393, 2.56], [7.587, 11.894, 1.078], [9.892, 12.655, 11.973], [3.658, 1.821, 1.26], [4.501, 2.396, 11.351], [6.39, 9.109, 5.886], [4.187, 0.453, 4.422], [0.488, 8.543, 5.362], [8.287, 7.371, 9.103], [10.982, 13.687, 8.055], [10.268, 4.694, 6.161], [10.729, 9.228, 6.608]]}}, "structure_relaxed_by_dft": {"cubic_cell_side_angstrom": 14.291, "positions_angstrom": {"Ge": [[2.332, 4.574, 4.876], [8.877, 8.126, 11.752], [13.213, 0.269, 9.472], [4.481, 12.992, 6.47], [2.739, 10.842, 1.015], [12.651, 0.332, 6.201], [4.19, 2.848, 5.091], [1.064, 8.87, 13.506], [11.966, 7.824, 12.987], [3.444, 4.84, 11.247], [2.245, 4.037, 0.615], [6.175, 9.317, 9.621], [1.167, 1.159, 12.353], [12.216, 7.093, 5.276], [1.209, 2.591, 9.006], [7.449, 4.563, 12.223], [13.094, 10.299, 6.346], [5.739, 3.261, 13.566], [6.838, 5.297, 9.874], [7.474, 11.904, 12.808], [10.393, 7.194, 1.84], [9.011, 0.871, 12.327], [13.719, 8.978, 10.018], [3.584, 7.384, 2.995], [6.55, 3.91, 7.689], [0.257, 13.895, 2.039], [9.048, 2.839, 5.013], [10.947, 1.195, 1.188], [5.395, 12.444, 9.944], [2.124, 12.338, 8.906], [10.006, 2.039, 8.364], [12.368, 2.98, 5.227], [5.982, 4.308, 4.121], [1.964, 0.101, 0.249], [1.029, 6.269, 8.347], [2.249, 8.355, 7.345], [12.923, 2.633, 1.845], [9.585, 10.689, 4.628], [9.849, 4.595, 12.907], [7.717, 9.345, 3.594], [6.105, 9.781, 1.67], [12.902, 12.365, 4.945], [6.615, 11.615, 6.514]], "Se": [[3.471, 5.611, 13.535], [13.87, 10.907, 8.572], [7.406, 11.575, 8.847], [0.357, 10.553, 0.759], [8.429, 12.658, 5.416], [13.996, 6.939, 13.845], [10.504, 4.947, 0.913], [4.282, 3.151, 7.458], [1.169, 4.997, 10.489], [11.296, 11.633, 3.291], [5.974, 13.588, 11.916], [0.687, 12.242, 3.71], [4.666, 6.444, 9.961], [7.009, 5.488, 5.947], [6.72, 9.734, 12.121], [0.233, 1.625, 3.313], [5.289, 5.664, 2.333], [4.395, 14.16, 8.589], [3.444, 12.627, 13.91], [10.343, 8.862, 0.126], [7.35, 6.751, 13.154], [12.13, 9.745, 11.579], [11.066, 6.153, 11.541], [3.887, 10.706, 10.219], [12.407, 4.47, 3.255], [13.048, 7.058, 8.803], [7.807, 1.825, 6.858], [7.723, 3.087, 3.082], [12.339, 7.932, 2.962], [8.572, 7.102, 3.339], [2.679, 11.479, 6.611], [0.613, 0.109, 7.756], [12.49, 13.589, 0.877], [3.35, 8.778, 14.204], [13.132, 2.649, 9.692], [1.507, 8.883, 11.127]], "Te": [[13.681, 13.51, 11.799], [4.056, 10.842, 3.251], [7.349, 1.213, 14.286], [11.184, 2.253, 12.659], [14.25, 3.299, 13.825], [0.403, 4.208, 6.681], [3.691, 6.698, 5.767], [10.575, 0.915, 4.191], [8.0, 1.746, 10.146], [1.353, 5.596, 2.583], [7.624, 11.902, 1.097], [9.859, 12.694, 12.088], [3.63, 1.945, 1.34], [4.482, 2.494, 11.22], [6.453, 9.088, 5.949], [4.119, 0.307, 4.363], [0.489, 8.53, 5.307], [8.384, 7.235, 9.118], [11.038, 13.652, 8.25], [10.418, 4.69, 6.216], [10.662, 9.24, 6.624]]}}, "run_times": ["melt and quench on a learned NEP in LAMMPS, and an anneal on PET-MAD-S 1.6, 6 runs (100 atoms): 867 to 909 s each on 4 vCPUs (AMD EPYC).", "r²SCAN+rVV10 relaxation in VASP, 6 runs (100 atoms): 350 to 909 s each on 16 vCPUs (AMD EPYC, Intel Xeon).", "r²SCAN response to a field in VASP, 4 runs (100 atoms): 2,441 to 3,490 s each on 16 vCPUs (AMD EPYC).", "r²SCAN+rVV10 force constants in VASP, 4 runs (100 atoms): 397 to 622 s each on 16 vCPUs (AMD EPYC, Intel Xeon).", "r²SCAN+rVV10 elastic constants in VASP, 6 runs (100 atoms): 704 to 1,250 s each on 16 vCPUs (AMD EPYC, Intel Xeon).", "HSE06 levels in VASP, 4 runs (100 atoms): 174 to 242 s each on 16 vCPUs (AMD EPYC, Intel Xeon).", "r²SCAN optical spectrum in VASP, 4 runs (100 atoms): 575 to 858 s each on 16 vCPUs (AMD EPYC)."]}